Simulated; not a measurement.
{"formula": "Rb2Y2TeSe3", "space_group": "P3m1", "property": "refractive index and optical absorption", "method": {"name": "r²SCAN+rVV10 by independent particles, moved to HSE06's gap, without excitons, local fields, phonons or spin–orbit coupling", "program": "dft", "known_error": "In our tests on 54 crystals with direct gaps over 1.2 eV, it missed the refractive index measured below the gap by 3% on average, while Abbe numbers were about a quarter too high, and absorption near the edge was often only half the measured."}, "notes": ["If p, d or f levels of Te form a band edge, spin–orbit coupling mixes them, which can brighten a weak or forbidden transition, though not one that parity forbids, and can shrink the spread between polarisations.", "The onsets share the error of HSE06's gap. In our tests on 150 semiconductors to which it gave 1 to 4 eV, HSE06 missed the measured gap by 0.3 eV on average, and was up to about 1 eV too narrow in ionic ones.", "The remaining notes are on the crystal's structure and ground state.", "The gap in r²SCAN+rVV10 is typically 20 to 30% too narrow, by our tests.", "With spin–orbit coupling a gap in r²SCAN+rVV10 is usually too narrow, so it needn't be nearer the real one than the gap without."], "caution": "Some of these results are doubtful; see the notes after them.", "values": {"refractive_index_at_long_wavelengths": 2.32, "electronic_permittivity": 5.38, "refractive_index_at_589_nm": 2.5, "refractive_index_at_589_nm_by_polarisation": {"across c": 2.56, "along c": 2.39}, "birefringence_at_long_wavelengths": 0.107, "birefringence_at_589_nm": 0.174, "abbe_number": null, "onset_of_direct_absorption_at_1_per_μm_eV": 2.91, "onset_above_band_gap_eV": 0.92, "onset_of_direct_absorption_at_10_per_μm_eV": 3.1, "direct_absorption_at_589_nm_per_μm": 0, "efficiency_of_an_ideal_solar_cell_0.5_μm_thick_by_direct_absorption_percent": 3.5}, "structure": {"cell": {"a": 4.261, "c": 16.127}, "sites": [["Rb", "1a", 0, 0, 0], ["Rb", "1b", "1/3", "2/3", 0.4853], ["Y", "1c", "2/3", "1/3", 0.2426], ["Y", "1c", "2/3", "1/3", 0.7581], ["Te", "1a", 0, 0, 0.6454], ["Se", "1a", 0, 0, 0.3379], ["Se", "1b", "1/3", "2/3", 0.1472], ["Se", "1b", "1/3", "2/3", 0.8523]], "relaxed_in": "r²SCAN+rVV10", "starting_structure": "a calculated one from the Open Quantum Materials Database"}, "ground_state": {"method": "r²SCAN+rVV10", "program": "dft", "energy_above_hull_meV_per_atom": 13, "magnetic_order": "none"}, "notes_on_the_results": {"notes": ["Every transition is moved up by 0.48 eV, which makes the least direct gap 2.91 eV, as in HSE06. The band gap in HSE06 is 1.99 eV, and without phonons nothing is absorbed between the two.", "The transition across r²SCAN+rVV10's least direct gap, at M, is weak: its Kane energy 2|p|²/m is 0.96 eV, as a mean over polarisations (1.4 across c and 0.00 along c). The first transition at that point whose mean Kane energy is 1 eV or more lies 0.39 eV higher.", "Some polarisation reaches 1 per μm at 2.91 eV, and at 3.32 eV all of them do, a spread of 0.41 eV. By axis, it is first reached at 2.91 eV across c and 3.32 eV along c.", "Up to 10 eV, the mean ε₂, smoothed by 0.1 eV, has peaks of 4.4 at 3.3 eV, 6.7 at 4.0 eV, 7.5 at 6.5 eV and 7.4 at 7.2 eV.", "The mean index rises by 0.1907 from 656 to 486 nm, for an Abbe number of 7.9, which doesn't count, since with phonons the crystal would absorb some of that light across its indirect gap.", "Sunlight (AM1.5G) offers 14.9 mA/cm² above the band gap of 1.99 eV, of which a film 500 nm thick on a mirror, with no reflection at its front, absorbs 2.4 by direct transitions. With only the radiative loss of a perfect absorber with that gap, a film's efficiency would be 3.5%. With so indirect a gap a real film also absorbs with a phonon's help, as silicon does, and could be far more efficient.", "Spin–orbit coupling, which is left out, narrows the least direct gap by 0.25 eV, and may move the onsets by as much."]}, "run_times": {"this_property": ["HSE06 single point with band energies (8 atoms, 54 k-points, bands at 2 k-points): 49 s on 16 vCPUs (Intel Xeon).", "r²SCAN+rVV10 single point with independent-particle optics (8 atoms, 98 k-points, 107 bands, k·p interpolation between the k-points): 2.1 min on 4 vCPUs (Intel Xeon).", "r²SCAN+rVV10 single point with independent-particle optics (8 atoms, 98 k-points, 1 k-point for the optics, 26 empty bands): 83 s on 4 vCPUs (Intel Xeon).", "Together these used 27 vCPU-minutes."]}}